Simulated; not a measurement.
{"formula": "Zn2HfO4", "space_group": "C2/m", "property": "surface energy and band edges", "of": {"face": "(1 0 0)", "termination": "Zn, with O at 0.22 Å beneath it as cut"}, "method": {"name": "r²SCAN on a slab, with HSE06 for the band edges that are marked so", "program": "dft", "known_error": "In our tests on ten faces, ionisation energies were on average 0.4 eV off in HSE06 and 0.8 in r²SCAN, and up to 1.1 and 1.7 too low (MgO), and seven faces' affinities 0.3 and 0.4 eV off on average, and up to 0.9 and 1.2; the surface energy is untested."}, "notes": ["The cut breaks 11.8 Zn–O (2.04 Å) bonds per nm², for the two new faces together.", "The slab is bare and stoichiometric. A learned potential (PET-OMat) chose its cut and starting positions, from which r²SCAN relaxed it, with its middle held. A reconstruction may have been missed.", "The values leave out spin–orbit coupling.", "The remaining notes are on the crystal's structure and ground state.", "The gap in r²SCAN is typically 20 to 30% too narrow, by our tests."], "structure": {"cell": {"a": 11.036, "b": 3.248, "c": 5.208, "beta": 107.43}, "sites": [["Zn", "4i", 0.3345, 0, 0.4068], ["Hf", "2a", 0, 0, 0], ["O", "4i", 0.1448, 0, 0.3671], ["O", "4i", 0.4151, 0, 0.1344]], "relaxed_in": "r²SCAN", "starting_structure": "a calculated one from the Alexandria database", "slab": {"atoms": 28, "thickness_A": 21.1, "surface_cell": {"a": 3.25, "b": 5.21, "gamma": 90.0}}}, "values": {"surface_energy_J_per_m2": 0.6, "ionisation_energy_eV": 6.34, "electron_affinity_eV": 3.02, "ionisation_energy_hse06_eV": 7.14, "electron_affinity_hse06_eV": 2.58, "gap_at_face_eV": 3.32, "tensile_surface_stress_averaged_over_directions_N_per_m": -0.1, "outer_atoms_move_out_from_slab_middle_A": {"Zn": -0.31}}, "ground_state": {"method": "r²SCAN", "program": "dft", "energy_above_hull_meV_per_atom": 68, "magnetic_order": "none"}, "run_times": {"this_property": ["The learned potential PET-OMat, first guess at the structure, which DFT may not use (7 atoms): 10 s on 4 vCPUs (AMD EPYC).", "The learned potential PET-OMat, screening and relaxations of candidate slabs, 3 runs (at most 128 atoms): from 65 s (1 face) to 2.2 min (14 faces) on 16 vCPUs, summing to 5.3 min.", "r²SCAN relaxation in a fixed cell (21 atoms, 20 k-points, cell with vacuum, 5 steps): 22 s on 4 vCPUs (AMD EPYC).", "r²SCAN single point, 2 runs: 3 s (7 atoms, 140 k-points) and 15 s (21 atoms, 28 k-points, cell with vacuum) on 4 vCPUs.", "r²SCAN relaxation in a fixed cell, 7 runs (cell with vacuum): from 15 s (28 atoms, 20 k-points, 4 steps) to 44 s (84 atoms, 5 k-points, 9 steps) on 16 vCPUs, summing to 2.8 min.", "r²SCAN single point, 10 runs: from 9 s (7 atoms, 168 k-points) to 42 s (28 atoms, 28 k-points, cell with vacuum) on 4 vCPUs (AMD EPYC), summing to 4.0 min.", "r²SCAN single point, 4 runs (cell with vacuum): from 24 s (42 atoms, 21 k-points) to 45 s (84 atoms, 14 k-points) on 16 vCPUs (AMD EPYC), summing to 2.1 min.", "r²SCAN single point with band energies, 4 runs (cell with vacuum): from 23 s (28 atoms, 28 k-points, bands at 37 k-points) to 4.4 min (84 atoms, 14 k-points, bands at 23 k-points) on 16 vCPUs, summing to 6.2 min.", "r²SCAN single point with band energies, 2 runs (7 atoms, bands at 1 k-point): 6 s (72 k-points) and 6 s (80 k-points) on 4 vCPUs (AMD EPYC).", "HSE06 single point with band energies (7 atoms, 72 k-points, bands at 2 k-points): 46 s on 16 vCPUs (Intel Xeon).", "HSE06 single point, 4 runs (cell with vacuum): from 23 s (21 atoms, 12 k-points) to 2.0 min (56 atoms, 4 k-points) on 16 vCPUs, summing to 3.6 min.", "Together these used 5.9 vCPU-hours.", "These runs were for 4 cuts of its faces together."]}}